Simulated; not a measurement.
{"formula": "SnGe2I6", "space_group": "C2/m", "property": "Bader charges", "method": {"name": "r²SCAN+rVV10, with Bader's analysis of the density", "program": "our DFT code", "known_error": "In our tests on over 100 crystals, our DFT code's and VASP's mean charges of an element differed by 0.01 e in the median, and by about 0.3 e at most, in perchlorates, where our DFT code's match a calculation with all the electrons."}, "notes": ["Sites are numbered by element in the order of the structure's list, and are given only where an element's atoms differ by 0.05 e or more.", "A Bader charge is not an oxidation state: in a salt it's usually smaller, and in an alloy it also counts how the atoms share the space.", "Our own script averages the atoms' charges, and gives any maximum of the density on a bond between two like atoms of a non-metal or metalloid to those atoms.", "The values leave out spin–orbit coupling.", "The remaining notes are on the crystal's structure and ground state.", "The gap of a halide in r²SCAN+rVV10 is typically 25 to 35% too narrow, by our tests.", "With spin–orbit coupling a gap in r²SCAN+rVV10 is usually too narrow, so it needn't be nearer the real one than the gap without."], "values": {"mean_charges_e": {"Sn": 0.95, "Ge": 0.75, "I": -0.41}, "charges_of_unlike_sites_e": {"I1": -0.41, "I2": -0.37, "I3": -0.45}, "mean_basin_volumes_Å3": {"Sn": 24.6, "Ge": 19.5, "I": 45.5}}, "structure": {"cell": {"a": 18.625, "b": 4.294, "c": 8.67, "beta": 102.89}, "sites": [["Sn", "2a", 0, 0, 0], ["Ge", "4i", 0.3313, 0, 0.6627], ["I", "4i", 0.1744, 0, 0.0957], ["I", "4i", 0.1674, 0, 0.5811], ["I", "4i", 0.4988, 0, 0.7328]], "relaxed_in": "r²SCAN+rVV10", "starting_structure": "a calculated one from the Alexandria database"}, "ground_state": {"method": "r²SCAN+rVV10", "program": "our DFT code", "energy_above_hull_meV_per_atom": 7, "magnetic_order": "none"}, "run_times": {"this_property": ["Our DFT code, r²SCAN+rVV10 single point with Bader charges (9 atoms, 135 k-points): 16 s on 16 vCPUs (Intel Xeon)."]}}